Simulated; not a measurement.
{"formula": "Tl3UNp2S6", "space_group": "C2/m", "property": "Bader charges", "method": {"name": "r²SCAN+rVV10, with Bader's analysis of the density", "program": "our DFT code", "known_error": "In our tests on over 100 crystals, our DFT code's and VASP's mean charges of an element differed by 0.01 e in the median, and by about 0.3 e at most, in perchlorates, where our DFT code's match a calculation with all the electrons."}, "notes": ["A Bader charge is not an oxidation state: in a salt it's usually smaller, and in an alloy it also counts how the atoms share the space.", "Our own script averages the atoms' charges, and gives any maximum of the density on a bond between two like atoms of a non-metal or metalloid to those atoms.", "The values leave out spin–orbit coupling.", "The remaining notes are on the crystal's structure and ground state.", "A partly filled 5f shell has several states in r²SCAN, and a calculation can end in one that is up to 0.1 eV per atom above the lowest, with another gap and another ranking of the magnetic orders.", "The ground state's moments on uranium and neptunium are the spins alone, without the orbital moments that spin–orbit coupling brings. The real moments on uranium and neptunium, and their order, may be quite different, or they may vanish.", "r²SCAN+rVV10 can choose the wrong magnetic order, or give one to a crystal that really has none."], "caution": "The crystal's structure or ground state is in some doubt; see the notes after the results.", "structure": {"cell": {"a": 7.111, "b": 12.303, "c": 7.796, "beta": 107.62}, "sites": [["Tl", "2a", 0, 0, 0], ["Tl", "4g", 0, 0.3331, 0], ["U", "2d", 0, 0.5, 0.5], ["Np", "4h", 0, 0.1669, 0.5], ["S", "4i", 0.2366, 0, 0.7035], ["S", "8j", 0.2334, 0.3341, 0.7036]], "relaxed_in": "r²SCAN+rVV10", "starting_structure": "a calculated one from the Alexandria database"}, "values": {"mean_charges_e": {"Tl": 0.59, "U": 1.94, "Np": 1.84, "S": -1.23}, "mean_basin_volumes_Å3": {"Tl": 30.3, "U": 21.2, "Np": 21.1, "S": 28.4}}, "ground_state": {"method": "r²SCAN+rVV10", "program": "our DFT code", "energy_above_hull_meV_per_atom": 41, "magnetic_order": "ferromagnetic", "kind_of_order_is_decided_in_this_method": false}, "notes_on_the_results": {"notes": ["The remaining notes are on the crystal's structure and ground state.", "The magnetic order is undecided, since an order that lay near or below parallel spins in rougher runs has no final run on this structure.", "A distortion to a lower symmetry shifts atoms by up to 0.02 Å, which is averaged out in the structure that is given.", "r²SCAN puts the filled 5f levels of uranium and neptunium too high and the empty ones too low, so the real gap may be much wider than r²SCAN's. The ground state leaves out spin–orbit coupling, which may narrow or close its gap."]}, "run_times": {"this_property": ["Our DFT code, r²SCAN+rVV10 single point with Bader charges, with its SCF unconverged (24 atoms, 72 k-points, spin-polarised): 4.8 min on 16 vCPUs (AMD EPYC).", "Our DFT code, r²SCAN+rVV10 single point with Bader charges (24 atoms, 72 k-points, spin-polarised): 8.6 min on 32 vCPUs (AMD EPYC).", "Together these used 5.9 vCPU-hours."]}}